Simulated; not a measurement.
{"step": "CF3C(O)2CHC(CF3)O* → CF3C(O)2CC(CF3)O* + H*", "face": "Ir(100)", "about": "Part of a network of reactions for the thermal atomic layer deposition of Ir on itself. The slab was cut from the crystal at rev-vdW-DF2's lattice (a = 3.859 Å), and is 7.7 Å thick, with its lowest 60% of atoms held. In rev-vdW-DF2 its surface energy is 22% above that of the lowest face that was tried, (111). In rev-vdW-DF2's tests of this slab with Cl, CO and an adatom, a finer k-mesh than the energies' moved an energy of adsorption by up to 0.009 eV (0.5%), a wider cell (where the site was the same) by 0.02 eV (0.9%), and more held layers by 0.06 eV (3.3%), where the percentages are of those energies' mean size. This face is as it was cut. A real clean Ir(100) takes on a denser, nearly hexagonal top layer, which many adsorbates undo, and which wasn't calculated.", "method": "Plane-wave PAW DFT in our DFT code. rev-vdW-DF2 made the structures and vibrations, from starts that learned potentials proposed, and r²SCAN+rVV10, optB88-vdW and RPBE are single points on those structures. optB88-vdW is close kin to rev-vdW-DF2, so their agreement shows little, and RPBE has no dispersion, so it binds large fragments too weakly. A star marks what is adsorbed. Each fragment is alone in its cell on a clean face, where a film that grows is crowded and rough. Energies are electronic, with no zero-point energy unless they say so. The slab is Ir125, with its lowest 75 atoms held, in a cell of 1.86 nm² by 25 Å, with a dipole correction. Its k-mesh is 2×2 shifted for structures and 3×3 shifted for energies, which are extrapolated from a Gaussian smearing of 0.2 eV. Each energy had a search for lower electronic states. rev-vdW-DF2's also tested for a magnet, and the other methods have spin only where it found one. Wavenumbers are with the slab held still, so by the reduced mass the stretch of a bond to one of its atoms is too low, by up to about half where that atom is much the lighter. Reactants and products are each at their lowest found, and apart, from runs that aren't among those timed here. Atoms count as bonded within 1.22 times the sum of their covalent radii plus 0.1 Å, and hollows of different stacking aren't told apart.", "search": "The learned potential PET-MAD began 18 scans and 40 guesses with the bonds half made, and refined the lowest, which it also tried at 24 other places. Another learned potential climbed from 32 copies of the lowest tops. DFT tried 2 of the lowest paths, and a lower one may exist. Moves between sites and conformers are taken to be faster than the step. One calculator jumped between all these structures, which is the likely cause of any warning on its trajectory's energy.", "known_errors": ["Against 15 barriers of small molecules on Ru, Rh, Ir and NiAl, derived from measurements (three are those of functionals that match molecular beams, one of them RPBE), the mean absolute error was 0.41 eV (46% of the mean size) in rev-vdW-DF2, 0.50 (55%) in r²SCAN+rVV10, 0.35 (39%) in optB88-vdW and 0.16 (18%) in RPBE. On average rev-vdW-DF2 put the 7 from the gas 0.56 eV (77%) too low, the 5 splittings on the surface 0.29 eV (31%) too low and the 3 recombinations 0.28 eV (22%) too high. In rev-vdW-DF2, 29 differences between them of over 0.2 eV (0.87 on average) were 58% off, and 86% had the right sign. So rev-vdW-DF2 missed our pass mark (0.2 eV and 25%, with differences under 50% off and 85% right in sign). RPBE met it. Trends between faces are barely tested. No measured case had a halogen, a precursor or a large ligand, or was on Mo or a silicide.", "A random 162 steps were searched again on PET-MAD alone, about three times as hard and from another seed. In rev-vdW-DF2 its top was over 0.1 eV lower (about 14% of a typical barrier) in 24, and that much higher in 11. Only 10 of the lower ones were converged saddles that lead to the products, and those were at most 0.5 eV lower.", "As a test of the program alone, VASP made r²SCAN+rVV10 single points on the same structures for 1099 steps of smaller fragments without spin. Its barriers differed from our DFT code's by a mean 0.004 eV (0.6% of their mean size), and by at most 0.03."], "outcome": "The top is a saddle that was converged on DFT's forces, with a negative curvature along its mode. DFT relaxations from its two sides gave the structures before and after it. Those could stop at 0.05 eV/Å, so either may be a shelf and no true minimum.", "top_above_the_reactants_eV": {"rev-vdW-DF2": 0.61, "r²SCAN+rVV10": 0.58, "optB88-vdW": 0.68, "RPBE": 0.58, "range": "0.10 eV, 16% of their mean size (0.10 eV without RPBE)"}, "reaction_energy_eV": {"rev-vdW-DF2": -0.19, "r²SCAN+rVV10": -0.34, "optB88-vdW": -0.12, "RPBE": -0.17, "range": "0.22 eV, 107% of their mean size (0.22 eV without RPBE)", "signs": "agree"}, "rates": {"about": "By transition-state theory, at kT/h over the highest in free energy of the top and the two sides, with no tunnelling, diffusion or count of equivalent paths. Where two fragments meet, a constant is per site, and is to be multiplied by both coverages. The adsorbate's atoms vibrate harmonically on a rigid slab, with imaginary modes and those under 50 cm⁻¹ raised to that, which understates the entropy of what is loosely bound.", "°C": [200, 300, 400], "forward": {"rev-vdW-DF2_zero_point_change_to_the_top_eV": -0.15, "rev-vdW-DF2_prefactor_over_the_top_at_300_°C_per_s": "5.7e+12", "log10_rate_constant_per_s": {"rev-vdW-DF2": [7.8, 8.7, 9.4], "r²SCAN+rVV10": [8.1, 9.0, 9.6], "optB88-vdW": [7.0, 8.1, 8.8], "RPBE": [8.1, 8.9, 9.6], "range": [1.1, 0.9, 0.8], "range_without_RPBE": [1.1, 0.9, 0.8]}}, "backward": {"rev-vdW-DF2_zero_point_change_to_the_top_eV": -0.01, "rev-vdW-DF2_prefactor_over_the_top_at_300_°C_per_s": "4.7e+12", "log10_rate_constant_per_s": {"rev-vdW-DF2": [4.4, 5.8, 6.9], "r²SCAN+rVV10": [2.9, 4.7, 5.9], "optB88-vdW": [4.2, 5.8, 6.8], "RPBE": [4.8, 6.2, 7.2], "range": [1.9, 1.5, 1.3], "range_without_RPBE": [1.5, 1.1, 1.0]}}}, "in_rev-vdW-DF2": {"apart": {"CF3C(O)2CHC(CF3)O*": "O to 2 Ir (×2); C to 1 Ir (×2); O to 1 Ir", "H*": "H to 2 Ir", "CF3C(O)2CC(CF3)O*": "O to 2 Ir (×2); C to 1 Ir; C to 2 Ir; O to 1 Ir"}, "along_the_path": {"before": {"eV_against_the_top_on_the_structures_mesh": -0.19, "parting_C3–H4_Å": 1.13, "bonded": "O to 1 Ir (×3); C to 1 Ir; C to 2 Ir"}, "top": {"eV_against_the_top_on_the_structures_mesh": 0.0, "parting_C3–H4_Å": 1.48, "bonded": "O to 2 Ir; C to 1 Ir; C to 2 Ir; H to 1 Ir; O to 1 Ir (×2)"}, "after": {"eV_against_the_top_on_the_structures_mesh": -0.65, "parting_C3–H4_Å": 2.76, "bonded": "O to 2 Ir; C to 1 Ir; C to 2 Ir; H to 2 Ir; O to 1 Ir (×2)"}}, "at_the_top": {"bonds_to_the_slab_Å": {"O1–Ir(s)": [2.12, 2.27], "C2–Ir(s)": [2.18], "C3–Ir(s)": [2.13, 2.14], "H4–Ir(s)": [1.67], "O6–Ir(s)": [1.95], "O7–Ir(s)": [1.99]}, "own_bonds_Å": {"O1–C2": 1.4, "C2–C3": 1.46, "C3–C5": 1.61, "C5–O6": 1.39, "C5–O7": 1.38, "C5–C8": 1.58, "C8–F9": 1.36, "C8–F10": 1.34, "C8–F11": 1.34, "C2–C12": 1.54, "C12–F13": 1.35, "C12–F14": 1.34, "C12–F15": 1.35}, "bader_charge_e": -1.53, "bader_charges_e": {"O1": -0.93, "C2": 0.45, "C3": -0.23, "C5": 1.1, "O6": -0.91, "O7": -0.92, "C8": 1.79, "F9": -0.62, "F10": -0.62, "F11": -0.62, "C12": 1.8, "F13": -0.63, "F14": -0.63, "F15": -0.61}, "work_function_eV": {"clean": 5.81, "with_it": 6.13}, "d_band_centre_of_the_bonded_atoms_when_clean_eV": -2.03, "largest_move_of_a_slab_atom_Å": 0.15, "wavenumbers_cm-1": "755i 55 64 65 73 108 142 155 170 177 201 225 238 273 328 371 380 393 448 488 505 515 532 544 562 602 613 659 670 705 712 738 807 875 930 984 1019 1077 1096 1117 1138 1160 1201 1243 1881", "structure_Å": "O1 0.00 0.00 1.64; C2 -1.25 -0.55 1.92; C3 -2.48 0.20 1.65; H4 -2.13 1.63 1.75; C5 -3.93 0.18 2.36; O6 -4.63 1.32 1.96; O7 -4.62 -0.97 2.03; C8 -3.90 0.33 3.92; F9 -2.95 1.25 4.26; F10 -5.09 0.77 4.38; F11 -3.63 -0.82 4.56; C12 -1.07 -1.56 3.08; F13 0.04 -2.31 2.91; F14 -2.12 -2.40 3.17; F15 -0.93 -0.90 4.24; Ir(s) 0.51 -1.28 0.03; Ir(s) 0.47 1.56 0.06; Ir(s) -2.23 -1.26 0.11; Ir(s) -2.25 1.64 0.09; Ir(s) -5.00 1.58 0.06; Ir(s) -4.99 -1.27 0.10"}}, "notes": ["Whatever has over nine atoms other than H is in a wider cell than the rest. Each energy is taken against its own cell's clean slab."], "run_times": ["a search for a fragment's poses with the learned potential PET-MAD (140 atoms): 1,343 s on 16 vCPUs (AMD EPYC).", "a search for a step's saddles with the learned potential PET-MAD (140 atoms): 2,372 s on 16 vCPUs (Intel Xeon).", "rev-vdW-DF2 search for a saddle and its ends in our DFT code, with the learned potential PET-MAD choosing the steps (140 atoms): 1,371 s on 16 vCPUs (AMD EPYC).", "rev-vdW-DF2 relaxation of a slab in our DFT code (125 atoms): 186 s on 16 vCPUs (Intel Xeon).", "a run of our DFT code that needed more memory, 2 runs (125 to 140 atoms): 450 to 472 s each on 16 vCPUs (AMD EPYC, Intel Xeon).", "rev-vdW-DF2 single point on a slab in our DFT code, with a search for lower electronic states, 2 runs (125 to 140 atoms): 812 to 863 s each on 32 vCPUs (Intel Xeon).", "r²SCAN+rVV10 single point on a slab in our DFT code, with a search for lower electronic states, 2 runs (125 to 140 atoms): 405 to 1,032 s each on 16 vCPUs (AMD EPYC, Intel Xeon).", "optB88-vdW single point on a slab in our DFT code, with a search for lower electronic states, 2 runs (125 to 140 atoms): 155 to 220 s each on 16 vCPUs (AMD EPYC).", "RPBE single point on a slab in our DFT code, with a search for lower electronic states, 2 runs (125 to 140 atoms): 153 to 231 s each on 16 vCPUs (AMD EPYC, Intel Xeon).", "rev-vdW-DF2 single point on a slab in our DFT code, with a search for lower electronic states (125 atoms): 291 s on 16 vCPUs (Intel Xeon).", "searches for saddles and their ends with a learned potential, and not DFT (140 atoms): 24 s on one shared H100.", "rev-vdW-DF2 force constants of an adsorbate by finite differences in our DFT code, 3 runs (140 atoms): 1,785 to 3,843 s each on 16 vCPUs (AMD EPYC, Intel Xeon)."]}